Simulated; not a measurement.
{"formula": "Pu3BiH3", "space_group": "Pm-3n", "property": "orbital make-up of the electronic states", "method": {"name": "r²SCAN, with Löwdin's projections of the states", "program": "our DFT code", "known_error": "In our tests on 61 crystals, our DFT code and VASP agreed within 0.05 eV on a centre and 1 point on a share nine times in ten, but another choice of orbitals often changes a share by 10 to 60% of itself, and typically moves a centre by 0.1 eV, or by 0.3 for an early metal's d and 0.7 for a metal's p."}, "notes": ["Our DFT code projects the states on free atoms' orbitals, made orthogonal by Löwdin's method, and our own script averages over energy, so counts and shares are approximate.", "A shell's centre is the mean energy of the middle 80% of its filled states, over all its element's atoms, and its marks are the means around their 10% and 90% points. Its count includes its share of the bonds, so a formally empty shell has one too.", "Energies are from the Fermi level, and states are counted down to −12 eV, or −17 for Pu 6d, Bi 6s and Bi 6p. A shell may have gaps between its marks, so its centre is a mean and needn't be a level. Weight in a distant band can pull a mark far out, and the centre too.", "In reality the 5f states of Pu are much changed by spin–orbit coupling and by correlation, which are left out, so their figures are only a rough guide.", "Densities of states are of both spins, and are converged to about 5%, except beside narrow peaks and in dips. Those at the Fermi level are averaged over about 0.1 eV, so beside a steep edge they take in its tail.", "The rest of the states lies in shells that aren't named, such as most elements' outer s, or in no orbital, as between the atoms. Most metals' empty p shells aren't projected on, so their neighbours' counts and shares take in part of that weight.", "The d shell of Pu is wide enough to take in part of the neighbours' states, so its weight in the filled states and at the Fermi level can be too high.", "These states are calculated without spin–orbit coupling, which would split Bi 6p.", "The remaining notes are on the crystal's structure and ground state.", "A partly filled 5f shell has several states in r²SCAN, and a calculation can end in one that is up to 0.1 eV per atom above the lowest, with another gap and another ranking of the magnetic orders. In our tests, r²SCAN's volumes for metals with moments on plutonium ran from 6% too small to 10% too large.", "The ground state's moments on plutonium are the spins alone, without the orbital moments that spin–orbit coupling brings. The real moments on plutonium, and their order, may be quite different, and in many such metals they vanish.", "DFT can miss strong correlation in the 5f bands of plutonium, so the real states at the Fermi level may be quite different.", "r²SCAN can give a metal moments that are too large, or that the real one lacks, and can choose the wrong order."], "structure": {"cell": {"a": 6.378}, "sites": [["Pu", "6c", 0.25, 0, 0.5], ["Bi", "2a", 0, 0, 0], ["H", "6d", 0.25, 0.5, 0]], "relaxed_in": "r²SCAN", "starting_structure": "a calculated one from the Alexandria database"}, "values": {"filled_shells": {"Pu 6d": {"electrons_per_atom": 2.0, "centre_eV": null, "lower_mark_eV": null, "upper_mark_eV": -0.8}, "Pu 5f": {"electrons_per_atom": 5.5, "centre_eV": -1.02, "lower_mark_eV": -1.8, "upper_mark_eV": -0.3}, "Bi 6s": {"electrons_per_atom": 1.5, "centre_eV": -11.01, "lower_mark_eV": -11.2, "upper_mark_eV": -10.4}, "Bi 6p": {"electrons_per_atom": 3.3, "centre_eV": -2.5, "lower_mark_eV": -3.4, "upper_mark_eV": -1.8}, "H 1s": {"electrons_per_atom": 0.9, "centre_eV": -5.28, "lower_mark_eV": -6.4, "upper_mark_eV": -3.5}}, "states_at_the_fermi_level_per_eV_per_atom": 0.99, "mean_states_per_eV_per_atom_in_ranges_from_the_fermi_level": {"−1.5 to 0 eV": 1.48, "−0.3 to 0 eV": 1.05, "0 to 0.3 eV": 0.87, "0 to 1.5 eV": 0.79}, "shares_at_the_fermi_level_percent": {"Pu 5f": 89, "Pu 6d": 9, "Bi 6p": 1, "the rest": 1}, "states_at_the_fermi_level_per_eV_per_atom_of_its_element": {"Pu 6d": 0.2, "Pu 5f": 2.07, "Bi 6s": 0.005, "Bi 6p": 0.086, "H 1s": 0.006}}, "ground_state": {"method": "r²SCAN", "program": "our DFT code", "energy_above_hull_meV_per_atom": 30, "magnetic_order": "ferromagnetic"}, "notes_on_the_results": {"notes": ["Part of Pu 6d lies far down, among the s bands, which pull its lower mark down to −7.2 eV, and can pull its centre too, which comes out at −3.25 eV, so neither is given as a value.", "Within 1.5 eV of the Fermi level the density of states, per eV and atom and averaged over about 0.1 eV, is highest (2.36) at −1.10 eV. It stays above half of that from −1.68 to −0.83 eV, which reaches beyond those 1.5 eV. Within 1.5 eV of the Fermi level it is lowest (0.49) at +0.95 eV."]}, "run_times": {"this_property": ["Our DFT code, r²SCAN single point with density of states (14 atoms, 6×6×6 k-mesh, 11×11×11 k-mesh for the density of states, spin-polarised): 44 s on 16 vCPUs (Intel Xeon)."]}}